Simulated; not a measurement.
{"formula": "Ba2PdPuO6", "space_group": "R-3", "property": "electric field gradients and quadrupole couplings", "method": {"name": "r²SCAN+U (U = 1 eV on Pu)", "program": "dft", "known_error": "In our tests on 74 crystals, none a known magnet or with a U, 83 quadrupole couplings lay typically 10% from the measured ones, but small ones can be far off, and in four salts with nearly degenerate d orbitals Fe's Mössbauer splittings were mostly 1.6 to 3 times too large."}, "notes": ["The gradients are for atoms at rest. Vzz is the tensor's principal value of largest size. A coupling is the size of eQVzz/h, for the isotope's tabulated quadrupole moment Q (Stone, IAEA, INDC(NDS)-0833, 2021).", "Spin–orbit coupling is left out, which can move the gradients at and beside Pu. In our tests it moved some heavy elements' by next to nothing, and Bi's in Bi₂Se₃ by over half.", "The gradients are those of the magnetic state, whose order, uneven filling of the orbitals or slight distortion can give a site a gradient or an asymmetry that the structure's symmetry forbids. Where it makes a site's atoms differ, the largest is given. An NQR line leaves out the hyperfine field of that order, which would split it.", "The remaining notes are on the crystal's structure and ground state.", "With spin–orbit coupling a gap in r²SCAN+U is usually too narrow, so it needn't be nearer the real one than the gap without.", "r²SCAN+U can choose the wrong magnetic order, or give one to a crystal that really has none."], "caution": "The crystal's structure or ground state is in some doubt; see the notes after the results.", "values": {"sites": {"Ba": {"Vzz_1e21_V_per_m2": 1.08, "asymmetry": 0.01, "isotope": "137Ba", "quadrupole_coupling_size_MHz": 6.19, "highest_NQR_line_MHz": 3.09}, "Pd": {"Vzz_1e21_V_per_m2": null}, "Pu": {"Vzz_1e21_V_per_m2": null}, "O": {"Vzz_1e21_V_per_m2": 10.5, "asymmetry": 0.08, "Vzz_axis": "along its bonds to Pd and Pu", "isotope": "17O", "quadrupole_coupling_size_MHz": 6.51, "highest_NQR_line_MHz": 1.95}}}, "structure": {"cell": {"a": 5.943, "c": 14.493}, "sites": [["Ba", "6c", 0, 0, 0.2494], ["Pd", "3a", 0, 0, 0], ["Pu", "3b", 0, 0, 0.5], ["O", "18f", 0.015, 0.4814, 0.7479]], "relaxed_in": "r²SCAN+U (U = 1 eV on Pu)", "starting_structure": "a calculated one from the Open Quantum Materials Database"}, "ground_state": {"method": "r²SCAN+U", "program": "dft", "energy_above_hull_meV_per_atom": 9, "magnetic_order": "ferromagnetic", "kind_of_order_is_decided_in_this_method": false}, "notes_on_the_results": {"notes": ["In 10²¹ V/m², Vzz comes out as −0.65 (asymmetry 0.02) at Pd. That isn't given as a value, since it's what is left of large parts that cancel, on which our codes have disagreed.", "In 10²¹ V/m², Vzz comes out as −5.83 (asymmetry 0.01) at Pu. That isn't given as a value, since the f shell may be partly filled, and this calculation can't be relied on for which of its orbitals are filled.", "Among the atoms of O, Vzz lies along 3 different directions.", "By Löwdin's projections, O's p orbital along the axis of Vzz holds 1.45 electrons, and the two across it 1.71 each on average. These counts move charge from anions to cations, so they compare only between sites with like neighbours, and to about 0.03 electron. In our tests such counts followed large changes of a gradient, but not always those of about 10%.", "The remaining notes are on the crystal's structure and ground state.", "The crystal's relaxation began in space group Fm-3m with 10 atoms in the primitive cell, and didn't keep that symmetry.", "The ground state's moments on plutonium are the spins alone, without the orbital moments that spin–orbit coupling brings. The real moments on plutonium, and their order, may be quite different, or they may vanish.", "The magnetic order is undecided, since the lowest states are too close to rank with confidence.", "The gap depends on the order: in r²SCAN+U and on the same k-points, another state, with opposed spins and no net moment, has a gap that is 0.09 eV wider.", "The electrons with a U may settle in several states, and this is the lowest that a search found in this cell. An order of f orbitals can distort a crystal far more here than it really does."]}, "run_times": {"this_property": ["r²SCAN+U single point with electric field gradients (10 atoms, 320 k-points, spin-polarised): 74 s on 16 vCPUs (Intel Xeon).", "r²SCAN+U single point (10 atoms, 320 k-points, spin-polarised): 80 s on 16 vCPUs (Intel Xeon).", "Together these used 41 vCPU-minutes."]}}